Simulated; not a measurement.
{"formula": "YHfSbO6", "space_group": "P-31c", "property": "spin–orbit splittings at the band edges", "method": {"name": "r²SCAN with spin–orbit coupling", "program": "dft", "known_error": "In our tests on 11 semiconductors with no atom heavier than tellurium, r²SCAN's split-off energies were typically 5% under the measured ones (in Carrier and Wei, arXiv:cond-mat/0403409), while its gaps are usually too narrow, and its spin splittings have had only one test against measurement (Sakano et al., arXiv:1205.3005)."}, "notes": ["The bands, and so the gap, were made self-consistent with spin–orbit coupling, with no atom moved.", "The crystal has an inversion, which with time reversal keeps every level twofold, so no band's spins are split.", "The remaining notes are on the crystal's structure and ground state.", "The gap in r²SCAN is typically 20 to 30% too narrow, by our tests."], "values": {"r²SCAN_gap_without_the_coupling_eV": 4.38, "r²SCAN_gap_with_the_coupling_eV": 4.37, "valence_top_at": "Γ", "conduction_bottom_at": "Γ", "valence_spin_splitting_meV": 0, "valence_spin_splitting_coefficient_α_eV_Å": 0, "conduction_spin_splitting_meV": 0, "conduction_spin_splitting_coefficient_α_eV_Å": 0}, "structure": {"cell": {"a": 5.339, "c": 9.635}, "sites": [["Y", "2b", 0, 0, 0], ["Hf", "2c", "1/3", "2/3", 0.25], ["Sb", "2d", "2/3", "1/3", 0.25], ["O", "12i", 0.0139, 0.3627, 0.6369]], "relaxed_in": "r²SCAN", "starting_structure": "a calculated one from the Alexandria database"}, "ground_state": {"method": "r²SCAN", "program": "dft", "energy_above_hull_meV_per_atom": 72, "magnetic_order": "none"}, "notes_on_the_results": {"notes": ["Without the coupling, the valence edge at Γ has three levels within 62 meV. With it, the second pair of levels there lies 20 meV lower than the first, and the third 74 meV lower. The closest fit to one threefold level has a split-off energy of 30 meV. That doesn't count as a value, since unrelated levels can fit so small an energy by chance.", "Without the coupling, the conduction edge isn't a threefold level that lies clear of the other bands, so it gets no split-off energy."]}, "run_times": {"this_property": ["r²SCAN+SOC single point with band energies (18 atoms, 48 k-points, with a search for the band edges over many further k-points): 14 s on 16 vCPUs (Intel Xeon)."]}}